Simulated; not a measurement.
{"formula": "Ga2GeTe", "space_group": "I-42d", "property": "point defect", "of": {"defect": "Ge on Ga's site"}, "method": {"name": "HSE06 supercell at one k-point, with the atoms held where r²SCAN+rVV10 left them after a search in PBEsol, and corrected for its size", "program": "VASP 6.6.1, with our DFT code for the band gap and the permittivities, our DFT code for the step to the valence-band top, and pydefect 0.10.1 for the correction", "known_error": "This sort of defect wasn't checked systematically, but donors' levels deeper than 0.1 eV were 0.3 eV from measured ones on average, and anion vacancies' 0.5 eV. Any check of this hybrid's levels against measurement, here or in the notes, used r²SCAN's step from the supercell's highest filled level to the valence-band top. None was repeated with the hybrid's own step, which is used here. That step is calculated in our DFT code, and is taken to be the same in VASP."}, "notes": ["Charges from +1 to −1 were calculated, in a supercell of 48 atoms whose images lie 11.1 Å apart. There, at one mean-value k-point, away from Γ, VASP relaxed ten defect structures with PBEsol, and then, with r²SCAN+rVV10, the best at each charge that the defect held. A relaxation stops, often at its first step in the second functional, once it is predicted to gain under 4 meV more in the first or 8 meV in the second, and that gain is counted. One that runs out of steps may have up to 50 meV left. The size correction (after Kumagai and Oba) uses a static permittivity of 15.7 to 16.3 by axis.", "Only the nearest neighbours are listed, so longer bonds may be left out.", "The remaining notes are on the crystal's structure and ground state.", "Without spin–orbit coupling, a narrow gap in r²SCAN+rVV10 of a compound of Sb, Te, Hg or Tl can be too wide as well as too narrow.", "With spin–orbit coupling a gap in r²SCAN+rVV10 is usually too narrow, so it needn't be nearer the real one than the gap without."], "caution": "Some of these results are doubtful; see the notes after them.", "structure": {"cell": {"a": 5.934, "c": 11.879}, "sites": [["Ga", "8d", 0.2056, 0.25, 0.125], ["Ge", "4a", 0, 0, 0], ["Te", "4b", 0, 0, 0.5]], "relaxed_in": "r²SCAN+rVV10", "starting_structure": "a calculated one from the Alexandria database"}, "values": {"host_band_gap_eV": 1.13, "stable_charges": [1, 0, -1], "transition_levels": [{"charges": "+1/0", "above_valence_band_eV": 1.0, "below_conduction_band_eV": 0.13}, {"charges": "0/-1", "above_valence_band_eV": 1.08, "below_conduction_band_eV": 0.05}]}, "ground_state": {"method": "r²SCAN+rVV10", "program": "our DFT code", "energy_above_hull_meV_per_atom": 0, "magnetic_order": "none"}, "notes_on_the_results": {"notes": ["VASP then ran HSE06 on three of the defect's structures and on the perfect cell, with the atoms held. Those are the states that were stable in r²SCAN or might become so, and the hybrid hasn't tested any other charge. The valence-band top is the perfect cell's highest level, moved by HSE06's own step from its k-point to the true top, and the gap of 1.1 eV is HSE06's by our DFT code. These values leave out spin–orbit coupling, which narrows the ground state's gap by 0.17 eV. The step from the perfect cell's highest filled level to the valence-band top is 0.43 eV, by two HSE06 runs in our DFT code on r²SCAN+rVV10's structures: the perfect supercell at its one k-point, and the crystal's own cell on a k-mesh. Having only one k-point shifts that level, usually downwards through the exact exchange, and counting the step from it cancels that error.", "As the Fermi level rises through the gap, the defect's charge goes from +1 to 0, then −1. (+1/0) lies 1.00 eV above the valence-band top and 0.13 eV below the conduction-band bottom. (0/−1) lies 1.08 eV above the valence-band top and 0.05 eV below the conduction-band bottom.", "At a charge of +1, it has 2 Ge at 2.46 Å and 2 Te at 2.71 Å, where Ga had 2 Ge at 2.43 Å and 2 Te at 2.73 Å. At a charge of 0, with one unpaired electron, it has 2 Ge at 2.48 Å and 2 Te at 2.77 Å, where Ga had 2 Ge at 2.43 Å and 2 Te at 2.73 Å. At a charge of −1, it has 2 Ge at 2.46 Å, 1 Te at 2.74 Å and 1 Ga at 2.91 Å, where Ga had 2 Ge at 2.43 Å and 2 Te at 2.73 Å (of which 1 Te is now 3.96 Å away), and lies 1.4 Å off the site.", "The charge 0 is stable by only 0.04 eV, which is within this method's error, so it may not be stable at all. The level (0/−1) lies so near the conduction-band bottom that the charge −1 may not be stable."]}, "run_times": {"this_property": ["Our DFT code, r²SCAN single point, 2 runs (8 atoms): 12 s (75 k-points) and 16 s (200 k-points) on 4 vCPUs (Intel Xeon).", "Our DFT code, r²SCAN single point with band energies, 3 runs (8 atoms): from 6 s (5×5×5 k-mesh, bands at 4 k-points) to 23 s (147 k-points, bands at 3 k-points) on 4 vCPUs, summing to 51 s.", "Our DFT code, HSE06 single point with band energies (8 atoms, 75 k-points, bands at 3 k-points): 58 s on 16 vCPUs (AMD EPYC).", "Our DFT code, r²SCAN DFPT Γ-point phonons, permittivity and Born charges with their ground state (8 atoms, 200 k-points, further k-points of its own for the field's response): 3.3 min on 4 vCPUs (AMD EPYC 9R45).", "pydefect, finite-size charge corrections, 11 runs: 2 to 3 s each on 4 vCPUs (AMD EPYC), summing to 26 s.", "Our DFT code, HSE06 single point of the perfect supercell for the step to the valence-band top (48 atoms, 1 k-point): 27 s on 16 vCPUs (Intel Xeon).", "Our DFT code, HSE06 single point with band edges for the step to the valence-band top (8 atoms, 125 k-points): 24 s on 16 vCPUs (Intel Xeon).", "Its runs, timed or not, include those on the perfect crystal, and the semilocal search for the defect's structures."]}}